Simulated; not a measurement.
{"film": "amorphous In–Zn oxide (In:Zn = 1:2)", "defect": "one added H", "method": "Plane-wave PAW DFT in VASP 6.6.1, with the potentials In_d, Ga_d_GW, Zn, O and H, at 450 eV, in a periodic amorphous cell of about 72 metal atoms, made self-consistent at the one k-point (¼, ¼, ¼). Each run begins with a rough one in PBEsol, which in a charged cell gives a BRMIX warning, as it starts from neutral atoms. Every run is a single point at a structure that r²SCAN relaxed in our DFT code, in a cell that a learned potential had quenched. A defect's structure is a minimum from a search about one site. It needn't be the lowest there, nor its charge the stable one. The cell has one defect for about 100 O, and a uniform background cancels any charge. Its O are matched to the perfect film's by the least movement, which also names any vacant site, and a distance from the defect is from the nearest of that site and its H. r²SCAN and LAK are meta-GGAs, and HSE06 is a screened hybrid. A quadrupole coupling, as NMR sees it, is C_Q = eQV_zz/h, where V_zz is the largest principal value in size of the electric field gradient at the nucleus, with the atoms at rest and no spin. η is that tensor's asymmetry, from 0 to 1, and near 1 the sign of C_Q means little. Q is 2.85783 for ²H, −25.58 for ¹⁷O, 772 for ¹¹⁵In, 107 for ⁷¹Ga and 122 for ⁶⁷Zn, in mb (Pyykkö, Mol. Phys. 116, 1328, 2018), the last good to 8%. The cores are frozen, so their polarisation is left out. The atoms described are any H, any hydroxyl's O, the nearest metal to any H on metal and, where electrons are trapped, the nearby metal or pair of metals whose spheres gain most s electrons in r²SCAN. Beside an H, those must also match the metals that hold the electrons in our DFT code. If that leaves no O or no metal, the most changed one is added, which is that within 4 Å whose 1s level the defect moves most, up or down. In, Ga and Zn count as bonded to O within 2.65, 2.35 and 2.5 Å, and to H within 2.45, 2.2 and 2.25, and H to O within 1.3.", "film's_making": "The film is modelled by 7 cubic, periodic and stoichiometric cells of 156 atoms, with no surface and no hydrogen of their own. A learned potential cooled each from a melt, at 10 K/ps from 1,900 to 700 K, at no pressure. 1 more of this film's cells was dropped for beginning to crystallise. r²SCAN relaxed the cells to zero pressure, though a cube keeps a shear stress of about 1 GPa, and aged them: it put a vacancy (neutral, and +2) or a proton at each O, or a hydride beside each metal atom, relaxed, undid that and relaxed again, and kept any form that was over 0.04 eV lower with no O–O or metal–metal bond. A wider search can still find lower ones. A sputtered or ALD film isn't made so, and its structure may differ.", "known_errors": "Against PySCF's r²SCAN with all electrons in 11 small molecules, the gradients at In, Ga and Zn were on average 10 to 12% too small with the usual potentials, and 2 to 4% with semicore ones, which free the next s and p shells. With either they were about 4% too small at O, and 3% too large at H. In four cells of amorphous InGaZnO₄, semicore potentials raised In's by 10%, Ga's by 9% and Zn's by 4%. No value here is corrected for that. In five defects' cells with the usual potentials, a cutoff of 600 eV or four k-points moved an element's in r²SCAN by under 1% on average. No larger cell was tried, and no second code has repeated a film.", "lab_check": "Against seven measured couplings of Zn, Ga and O in crystalline oxides and hydroxides, r²SCAN's median miss was 20%, which misses our bar of 15%, LAK's 20% and HSE06's 18%. r²SCAN's were 20 to 26% too small at three Ga, 43% at the one Zn, and up to 17% too large at three O. With semicore potentials, which we tried afterwards, its median miss was 18%. We found none at In or H, or in a film.", "series": "Quadrupole couplings: added H atoms in amorphous In–Zn oxide (In:Zn = 1:2)", "cell": {"name": "cell 4, site 141", "atoms_with_no_defect": "In24 Zn48 O84", "side_Å": 12.48, "film's_density_g/cm³": 6.17}, "charge": "−1", "hydrogen_is": "H on metal", "atoms_within_4_Å_of_the_defect_or_described_below,_by_their_numbers_in_this_cell,_xyz_in_Å": "H 156: 0.00 0.00 0.00; Zn 59: 1.79 0.29 -0.28; In 4: 0.00 -1.23 1.43; In 12: -2.10 0.85 -0.29; O 150: 0.97 1.22 -1.84; O 89: -1.98 -0.37 1.46; O 94: 2.01 -1.48 0.57; Zn 47: 0.42 -0.47 -2.73; O 147: -2.20 -0.66 -1.70; O 99: 0.35 -2.20 -1.88; O 141: 0.47 0.54 2.84; O 84: -1.41 2.52 0.73; O 144: 2.32 1.83 0.87; Zn 25: -0.66 2.01 2.36; Zn 24: -1.60 -2.43 -1.32; O 126: -1.30 -2.92 0.56; Zn 71: 1.82 -3.11 -0.56; Zn 43: 1.62 3.31 -0.29; O 151: -2.22 2.04 -2.18; Zn 54: 2.27 1.37 2.76; O 79: 3.64 0.32 -1.22; Zn 60: -2.98 -2.19 1.23; In 9: -0.28 2.49 -3.05; O 76: 0.11 -2.18 3.29", "about_this_form": ["This form came from a search for H on metal, which usually isn't the lowest at this charge: in r²SCAN a hydroxyl beside a metal–metal bond is often lower.", "The film doesn't go back once this defect is undone, so its changes include a lasting rearrangement."], "nuclei": [{"nucleus": "²H of atom 156", "is": "an H on metal", "neighbours_(and_how_many_O_each_metal_has)": "Zn at 1.83 Å (4 O), In at 1.89 Å (5 O), In at 2.28 Å (5 O); nearest O at 2.41 and 2.48 Å", "C_Q_MHz": {"r²SCAN": -0.035, "LAK": -0.037, "HSE06": -0.037}, "η": {"r²SCAN": 0.29, "LAK": 0.3, "HSE06": 0.26}}, {"nucleus": "¹⁷O of atom 94", "is": "the most changed O within 4 Å", "neighbours_(and_how_many_O_each_metal_has)": "Zn at 1.97 Å (4 O), Zn at 1.98 Å (4 O), Zn at 1.99 Å (5 O), In at 2.20 Å (5 O)", "from_the_defect_Å": 2.56, "in_the_perfect_film": "Zn at 1.94 Å (4 O), Zn at 2.05 Å (4 O), Zn at 2.07 Å (5 O), In at 2.10 Å (5 O)", "moved_from_there_Å": 0.23, "in_the_perfect_film_in_r²SCAN": {"C_Q_MHz": -3.26, "η": 0.78}, "C_Q_MHz": {"r²SCAN": -1.91, "LAK": -1.84, "HSE06": -2.06}, "η": {"r²SCAN": 0.84, "LAK": 0.8, "HSE06": 0.8}}, {"nucleus": "⁶⁷Zn of atom 59", "is": "the nearest metal to an H on metal", "neighbours": "O at 1.98, 1.99, 1.99 and 2.08 Å; H at 1.83 Å; nearest metal Zn at 2.91 Å", "from_the_defect_Å": 1.83, "in_the_perfect_film": "O at 1.94, 1.94, 1.98 and 2.02 Å; nearest metal Zn at 2.97 Å", "moved_from_there_Å": 0.11, "in_the_perfect_film_in_r²SCAN": {"C_Q_MHz": 14.7, "η": 0.54}, "C_Q_MHz": {"r²SCAN": -13.1, "LAK": -13.3, "HSE06": -13.6}, "η": {"r²SCAN": 0.67, "LAK": 0.71, "HSE06": 0.68}}], "other_atoms_within_4_Å": {"columns": "the atom (and its neighbours), its distance from the defect in Å, C_Q in MHz in the perfect film in r²SCAN, the same here in r²SCAN, LAK and HSE06, and η here in r²SCAN", "rows": ["In 4 (5 O and 1 H, was 5 O) 1.89 187 242 242 254 0.85", "In 12 (5 O and 1 H, was 6 O) 2.28 331 311 309 329 0.81", "O 150 (In2Zn2) 2.41 -2.46 2.82 2.69 2.90 0.72", "O 89 (In3Zn) 2.49 4.54 1.67 1.51 1.80 0.91", "Zn 47 (4 O, was 5 O) 2.81 -17.0 -18.6 -19.0 -19.4 0.57", "O 147 (In2Zn, was In2Zn2) 2.85 3.82 4.13 3.80 4.39 0.18", "O 99 (InZn3) 2.91 1.00 -1.40 -1.38 -1.46 0.71", "O 141 (InZn3) 2.93 -1.71 -1.20 -1.17 -1.23 0.90", "O 84 (InZn2) 2.98 2.93 4.12 3.78 4.36 0.34", "O 144 (InZn3) 3.08 -1.68 -1.62 -1.62 -1.62 0.60", "Zn 25 (4 O, was 5 O) 3.17 -28.7 26.0 26.5 -26.9 0.98", "Zn 24 (4 O) 3.19 23.6 18.5 19.0 18.8 0.32", "O 126 (InZn3) 3.24 -2.33 -1.34 -1.25 -1.42 0.60", "Zn 71 (5 O) 3.65 11.3 16.6 17.1 16.8 0.83", "Zn 43 (4 O) 3.69 19.8 16.8 17.1 16.9 0.87", "O 151 (In4) 3.72 -0.48 -0.63 -0.60 -0.66 0.65", "Zn 54 (4 O) 3.83 -10.1 -9.8 -10.0 -10.0 0.92", "O 79 (In2Zn2) 3.85 -2.21 -2.53 -2.45 -2.60 0.26", "Zn 60 (4 O) 3.89 24.5 27.9 28.4 28.6 0.59", "In 9 (6 O) 3.95 -105 -145 -143 -155 0.71", "O 76 (In2Zn2) 3.95 2.08 1.92 1.87 1.98 0.92"]}, "run_times": ["r²SCAN ground state, with core levels and field gradients, in VASP, 2 runs (156 to 157 atoms): 315 to 675 s each on 16 vCPUs (AMD EPYC).", "LAK ground state, with core levels and field gradients, in VASP (157 atoms): 610 s on 16 vCPUs (AMD EPYC).", "HSE06 ground state, with core levels and field gradients, in VASP (157 atoms): 1,924 s on 16 vCPUs (Intel Xeon)."]}